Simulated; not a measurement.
{"formula": "Ca2ScAg3", "space_group": "P4/mmm", "property": "optical response and colour of a metal", "method": {"name": "r²SCAN", "program": "dft", "known_error": "In our tests on 21 metals, its reflectance near 633 nm missed the measured one by 4 percentage points in the median, but by 19 to 28 in copper, TiN and AuAl₂, and in an earlier test by 38 in VN."}, "notes": ["The spectrum is that of independent particles, without local fields or spin–orbit coupling. The free electrons' damping isn't calculated, but taken as 0.1 eV. The transitions between bands are smeared by 0.1 eV, and their lifetimes, which would smooth peaks and dips, are left out.", "A reflectance is a flat surface's at normal incidence, and the colour is that of its mirror reflection in daylight. They and ε are means over polarisations. The film is free-standing and has that mean ε, and the sunlight is AM1.5G. The sphere is far smaller than the wavelength, and a value for a range is a mean over photon energy.", "r²SCAN puts the filled d bands of Ag too high, so any transitions from them begin too low, in a true metal by some tenths of an eV.", "The lowest plasmon is taken as the first energy at which ε₁ rises through zero with an ε₂ under 2, or under 5 if that zero is sharp. The strongest peak of energy loss can lie far higher. Over 8 eV ε₁ often grazes zero, so the plasmon can be many eV wide, and another zero could have counted. Its energy hasn't been tested against measurement."], "structure": {"cell": {"a": 3.566, "c": 10.929}, "sites": [["Ca", "2g", 0, 0, 0.3232], ["Sc", "1a", 0, 0, 0], ["Ag", "1d", 0.5, 0.5, 0.5], ["Ag", "2h", 0.5, 0.5, 0.138]], "relaxed_in": "r²SCAN", "starting_structure": "a calculated one from the Alexandria database"}, "values": {"unscreened_plasma_energy_of_free_electrons_eV": 4.86, "least_unscreened_plasma_energy_over_polarisations_eV": 3.94, "polarisation_of_plasmon_and_onset": "across c", "lowest_plasmon_eV": 10.55, "interband_onset_eV": null, "reflectance_percent": {"450 nm": 45, "550 nm": 56, "633 nm": 65, "650 nm": 65}, "permittivity_at_633_nm": {"ε1": -7.8, "ε2": 8.0}, "interband_ε2": {"0.5 eV": 95, "0.75 eV": 35, "1 eV": 14, "1.25 eV": 9.0, "1.5 eV": 8.8, "2 eV": 7.1, "3 eV": 4.4, "5 eV": 4.0}, "plasmonic_quality_−ε1/ε2_at_633_nm": 0.98, "colour_CIELAB": {"L*": 80, "a*": 2, "b*": 11, "C*": 12}, "sunlight_absorbed_by_an_opaque_piece_percent": 33, "daylight_through_a_10_nm_film_percent": 50, "width_of_hyperbolic_range_eV": 0.0, "absorption_of_a_small_sphere_in_water_um2_per_um3": {"400 to 700 nm": 42, "700 to 1350 nm": 7.0}, "mean_interband_ε2_from_800_to_2500_nm": 27}, "ground_state": {"method": "r²SCAN", "program": "dft", "energy_above_hull_meV_per_atom": 30, "magnetic_order": "none"}, "notes_on_the_results": {"notes": ["The free electrons' plasma energy is 4.86 eV (5.3 across c and 3.9 along c). The plasmon is given for light polarised across c, where the crystal conducts best. That polarisation's ε₁ first rises through zero at 3.46 eV, but with an ε₂ of 3.5 that is too damped to count as a plasmon. With such a loss a zero counts only if its width is under a fifth of its energy, and this one's width is 1.54 eV. The lowest zero that is sharp, or has little loss, is the plasmon at 10.55 eV.", "Up to 8 eV, the mean ε₂ of the transitions between bands has local peaks of 5.1 at 4.6 eV and 5.1 at 6.0 eV. For light polarised across c, the ε₂ of the transitions between bands is already over 1 at 0.3 eV, the lowest energy that is looked at, so no onset is given. A clear window, in which it stays under 1 just above the plasmon, is looked for only where the plasmon lies under 5 eV.", "At 633 nm, depending on the polarisation, it reflects 66% across c and 63% along c, a contrast of 3 points.", "Between 0.5 and 5 eV, a small sphere of it in water absorbs with its most prominent peak at 3.11 eV, where its cross-section for each volume is 65 μm² per μm³ and ε is −1.7 + 3.8i for the polarisation that absorbs most. The sphere's plasmon needs ε₁ near −3.5 and a small ε₂.", "From 3.47 eV to 3.78 eV, ε₁ is negative for one polarisation and positive for another, and that is the widest of several such stretches. But to count as hyperbolic it has to be larger in size than ε₂ in both, and no such range is 0.05 eV wide. Within that stretch it comes nearest at 3.68 eV, where ε is 0.63 + 3.8i across c and −0.34 + 4.7i along c."]}, "run_times": {"this_property": ["r²SCAN single point with independent-particle optics (6 atoms, 432 k-points, 101 bands, k·p interpolation between the k-points): 55 s on 4 vCPUs (AMD EPYC)."]}}